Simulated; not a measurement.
{"formula": "BaAgSeF", "space_group": "P4/nmm", "property": "Seebeck coefficient against doping and temperature", "of": {"carriers": "holes"}, "method": {"name": "Boltzmann equation at a constant relaxation time, on r²SCAN's bands with spin–orbit coupling", "program": "The DFT code and BoltzTraP2 26.3.1", "known_error": "In our only tests with gaps over 1 eV in r²SCAN, on three oxides and TiCoSb, whose gaps reach 2.2 eV, it fell short of all 14 measured coefficients, typically by a third. Our checks add no k-points between the lines that a note describes, so a value can occasionally be off by several times what they show, above all where many bands cross near an edge, as in a supercell."}, "notes": ["Each mass is that of one parabolic band with as many holes and the same conductivity or Seebeck coefficient.", "While one sign of carrier conducts, the coefficient depends on how the relaxation time changes with energy, and not on its length. The second set of values has scattering in proportion to the density of states, which in doped crystals missed measurements by more, nearly always falling short, and sometimes had the wrong sign.", "Doping only moves the Fermi level in the static crystal's bands, which is crude at 10²¹ per cm³. Phonon drag and polarons are left out, and whether the crystal can be so doped or so heated isn't calculated.", "The remaining notes are on the crystal's structure and ground state.", "r²SCAN puts Cu's and Ag's filled d levels too high, so such a compound's gap is typically 0.6 to 1.1 eV too narrow, and can close."], "caution": "Some of these results are doubtful; see the notes after them.", "values": {"net_doping_per_cm3": [1e+18, 1e+19, 1e+20, 1e+21], "seebeck_coefficient_microvolt_per_K": {"300 K": [530, 333, 149, 55], "600 K": [629, 431, 241, 94], "900 K": [688, 490, 296, 124]}, "seebeck_coefficient_with_scattering_by_density_of_states_microvolt_per_K": {"300 K": [490, 294, 112, 32], "600 K": [573, 375, 184, 54], "900 K": [627, 429, 236, 76]}, "seebeck_coefficient_by_axis_microvolt_per_K": {"a": {"300 K": [531, 334, 149, 55], "600 K": [629, 431, 241, 94], "900 K": [688, 490, 296, 123]}, "c": {"300 K": [433, 235, 60, 79], "600 K": [587, 392, 231, 177], "900 K": [734, 540, 361, 221]}}, "conductivity_over_relaxation_time_1e18_per_ohm_m_s": {"300 K": [0.028, 0.28, 2.6, 20], "600 K": [0.024, 0.24, 2.3, 19], "900 K": [0.021, 0.21, 2.0, 18]}, "conductivity_over_relaxation_time_by_axis_1e18_per_ohm_m_s": {"a": {"300 K": [0.042, 0.42, 3.8, 30], "600 K": [0.035, 0.35, 3.4, 29], "900 K": [0.031, 0.31, 3.1, 27]}, "c": {"300 K": [0.00041, 0.0037, 0.017, 0.11], "600 K": [0.00018, 0.0017, 0.014, 0.14], "900 K": [0.00016, 0.0016, 0.015, 0.18]}}, "undoped_seebeck_coefficient_microvolt_per_K": {"900 K": -481}, "undoped_seebeck_coefficient_with_scattering_by_density_of_states_microvolt_per_K": {"900 K": -899}, "undoped_seebeck_coefficient_by_axis_microvolt_per_K": {"a": {"900 K": -344}, "c": {"900 K": -1028}}, "undoped_conductivity_over_relaxation_time_1e18_per_ohm_m_s": {"900 K": 0.00017}, "undoped_conductivity_over_relaxation_time_by_axis_1e18_per_ohm_m_s": {"a": {"900 K": 0.0002}, "c": {"900 K": 0.0001}}, "undoped_carriers_of_each_sign_per_cm3": {"900 K": 2000000000000000.0}, "fermi_level_below_the_valence_band_top_eV": {"300 K": [-0.1, -0.04, 0.04, 0.21], "600 K": [-0.26, -0.14, -0.01, 0.2], "900 K": [-0.44, -0.26, -0.07, 0.18]}, "conductivity_mass_in_electron_masses": {"300 K": [0.99, 1.0, 1.1, 1.4], "600 K": [1.2, 1.2, 1.2, 1.5], "900 K": [1.3, 1.3, 1.4, 1.6]}, "seebeck_mass_in_electron_masses": {"300 K": [1.3, 1.3, 1.3, 1.9], "600 K": [1.4, 1.4, 1.5, 1.7], "900 K": [1.5, 1.5, 1.5, 1.6]}, "highest_power_factor_over_relaxation_time_1e10_W_per_m_K2_s": {"300 K": 6.4, "600 K": 18, "900 K": 28}, "doping_at_that_power_factor_per_cm3": {"300 K": 7e+20, "600 K": 6e+20, "900 K": 7e+20}, "seebeck_coefficient_at_that_power_factor_microvolt_per_K": {"300 K": 65, "600 K": 122, "900 K": 153}, "with_a_coefficient_of_at_least_100_microvolt_per_K": {"highest_power_factor_over_relaxation_time_1e10_W_per_m_K2_s": {"300 K": 5.7}, "doping_at_that_power_factor_per_cm3": {"300 K": 9e+19}, "seebeck_coefficient_at_that_power_factor_microvolt_per_K": {"300 K": 157}}, "gap_of_these_bands_eV": 1.67}, "structure": {"origin_choice": 2, "cell": {"a": 4.354, "c": 9.489}, "sites": [["Ag", "2a", 0.75, 0.25, 0], ["Ba", "2c", 0.25, 0.25, 0.3411], ["Se", "2c", 0.25, 0.25, 0.8185], ["F", "2b", 0.75, 0.25, 0.5]], "relaxed_in": "r²SCAN", "starting_structure": "a calculated one from the Materials Project"}, "ground_state": {"method": "r²SCAN", "program": "dft", "energy_above_hull_meV_per_atom": 0, "magnetic_order": "none"}, "notes_on_the_results": {"notes": ["The bands have a gap of 1.67 eV, against a gap of 1.75 eV without spin–orbit coupling.", "Within 0.3 eV of their top, the valence bands have maxima at Γ (one valley) and at Γ (one valley, 0.15 eV lower).", "The sums count the calculated bands' states within 1.2 eV of the band edges, with BoltzTraP2's limit on the Fermi function's argument (fd._FD_XMAX) set to 60. For the second set, our script finds the mean squared velocity at each energy in bins of 0.005 meV, on up to eight randomly shifted k-meshes.", "BoltzTraP2 interpolated the bands from 181 k-points that symmetry leaves distinct, and misses further points near the edges by about 1 meV. The crystal's lattice planes lie up to 9.5 Å apart, so each k-point near a band edge was put on a line of 12 across the zone, at right angles to those planes. As a check, the sums were repeated with lines of half as many, and with a Fourier series that is smoother from one line to the next, each time with other random shifts. That changes the given tables of Seebeck coefficients and conductivities by 2% or less, with a coefficient's size taken as at least 86 μV/K and at most 500.", "The undoped values hang on the gap, and the coefficient above all on the assumption that electrons and holes have the same relaxation time. At 900 K they hold only for a perfect crystal, since a real one's defects can outnumber so few carriers. At 300 and 600 K so few carriers cross the gap that they aren't given.", "The values without an axis are for grains of all orientations side by side. It can conduct under 5% as well along c as it does at best, so the coefficient there is of little use.", "The highest power factor is sought among the dopings of 10¹⁷ to 10²¹ per cm³ that give the coefficient the carriers' own sign, and leave the Fermi level within 0.5 eV of the gap. At 300 K its coefficient is under 100 μV/K in size, so the carriers' own conduction of heat would leave a poor thermoelectric."]}, "run_times": {"this_property": ["r²SCAN+SOC single point with band energies, 3 runs (8 atoms, 64 k-points): from 14 s (bands at 33 k-points) to 16 s (bands at 52 k-points) on 16 vCPUs (AMD EPYC), summing to 45 s.", "r²SCAN+SOC single point with band energies (8 atoms, 64 k-points, bands at 94 k-points): 2.0 min on 4 vCPUs (Intel Xeon).", "BoltzTraP2, band interpolation and Boltzmann transport, 3 runs (8 atoms, 6 bands): from 12 s to 20 s (both of those: 181 irreducible k-points) on 4 vCPUs (Intel Xeon), summing to 47 s.", "BoltzTraP2, band interpolation and search for valleys (8 atoms, 6 bands, 93 irreducible k-points): 2 s on 4 vCPUs (AMD EPYC).", "Together these used 23 vCPU-minutes."]}}